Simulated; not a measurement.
{"formula": "V2WO6", "space_group": "P4_2/mnm", "property": "dielectric response", "method": {"name": "PBEsol+U (U = 2.4 eV on V and 6.2 eV on W) perturbation theory, at 0 K, in its magnetic order", "program": "dft", "known_error": "In our tests of PBEsol on magnetic insulators, nearly all with a U, the electronic permittivity was typically 17% above the measured one (17 crystals, whose mean errors ran from 5 to 40%), and the static one typically 15% off, mostly too high, and at worst by about 43% (19, many measured at room temperature)."}, "notes": ["The indices and the reflectance, at normal incidence, hold well below the gap and above the vibrations, and the polarisability is by Clausius and Mossotti's relation. A single permittivity is a mean over directions, and the single index and the reflectance follow from the mean electronic permittivity. The principal indices are listed lowest first, and the birefringence is their spread.", "Tensors have x along a and y in the plane of a and b, and a Born tensor is that of the atom at its site's listed position, with a row for each direction of the field. An element's sites are numbered in the structure's order.", "The listed frequencies are harmonic, at Γ and transverse, with each degenerate set given once. Stability away from Γ wasn't calculated.", "The values leave out spin–orbit coupling.", "The remaining notes are on the crystal's structure and ground state.", "In our tests on oxides, the gap in r²SCAN with a U missed measured ones by 0.5 eV on average, and was about as often too wide as too narrow.", "r²SCAN+U can choose the wrong magnetic order, or give one to a crystal that really has none."], "caution": "Some of these results are doubtful; see the notes after them.", "values": {"static_permittivity": 50.6, "electronic_permittivity": 8.33, "ionic_permittivity": 42.3, "refractive_index": 2.89, "principal_refractive_indices": [2.814, 2.921, 2.921], "birefringence": 0.107, "reflectance_below_the_gap": 0.236, "electronic_polarisability_Å3_per_formula_unit": 16.2, "static_permittivity_tensor": [[63.3, 0, 0], [0, 63.3, 0], [0, 0, 25.3]], "electronic_permittivity_tensor": [[8.53, 0, 0], [0, 8.53, 0], [0, 0, 7.92]], "born_charges_e": [{"site": "V", "mean": 3.82, "tensor": [[4.0, 1.11, 0], [1.11, 4.0, 0], [0, 0, 3.45]]}, {"site": "W", "mean": 9.46, "tensor": [[9.38, 1.17, 0], [1.17, 9.38, 0], [0, 0, 9.6]]}, {"site": "O1", "mean": -3.04, "tensor": [[-3.51, -2.21, 0], [-2.21, -3.51, 0], [0, 0, -2.1]]}, {"site": "O2", "mean": -2.75, "tensor": [[-2.59, -1.21, -1.05], [-1.21, -2.59, -1.05], [-0.34, -0.34, -3.08]]}], "infrared_active_frequencies_cm-1": [79, 153, 250, 250, 300, 337, 395, 398, 468, 502, 551, 651], "permittivity_that_each_adds": [9.79, 18.7, 0.61, 2.94, 3.66, 0.14, 2.47, 0.27, 0.25, 0.11, 3.24, 0.13], "other_optical_frequencies_cm-1": [143, 164, 190, 229, 231, 244, 271, 301, 316, 331, 339, 376, 404, 426, 436, 440, 489, 516, 602, 603, 611, 633, 707, 813, 830], "highest_polar_longitudinal_frequency_cm-1": 752}, "structure": {"cell": {"a": 4.627, "c": 8.962}, "sites": [["V", "4e", 0, 0, 0.3346], ["W", "2a", 0, 0, 0], ["O", "4f", 0.2924, 0.2924, 0], ["O", "8j", 0.3025, 0.3025, 0.3408]], "relaxed_in": "r²SCAN+U (U = 1 eV on V and 3 eV on W)", "starting_structure": "a measured one from the Crystallography Open Database"}, "ground_state": {"method": "r²SCAN+U", "program": "dft", "energy_above_hull_meV_per_atom": 0, "magnetic_order": "antiferromagnetic"}, "notes_on_the_results": {"notes": ["Perturbation theory here doesn't take r²SCAN+U with spin, so the crystal was relaxed again in PBEsol+U, with a U of 2.4 eV on V and 6.2 eV on W. These results are for that crystal, and the structure that is given is the one from which it began. The new cell is 0.5% smaller, and its gap on the k-mesh is 0.96 eV.", "Of the 42.3 that the ions add to the mean permittivity, 18.7 comes from the vibration at 153 cm⁻¹ (kinetic energy 70% O and 27% W), 9.79 from that at 79 cm⁻¹ (72% W, 17% V and 11% O) and 3.66 from that at 300 cm⁻¹ (49% V and 47% O). The polar vibrations' mean frequency, weighted by what each adds and taken over inverse squares, is 130 cm⁻¹.", "The lowest optical vibration's kinetic energy is 72% W, 17% V and 11% O, and the highest one's 99% O.", "With so narrow a gap the electronic permittivity can be far off.", "The structure's symmetry forbids piezoelectricity.", "The remaining notes are on the crystal's structure and ground state.", "One compound that might be among its lowest competing phases, W₂₅O₇₃ (from the Materials Project, space group P2/c, with 196 atoms in its primitive cell), went uncalculated, so the energy above the hull may be too low."]}, "run_times": {"this_property": ["PBEsol+U single point, 6 runs (18 atoms, spin-polarised): from 10 s (36 k-points, light settings) to 70 s (256 k-points) on 4 vCPUs (Intel Xeon), summing to 3.1 min.", "PBEsol+U search for the lowest filling of the orbitals, 2 runs (18 atoms, 18 k-points, spin-polarised, light settings): 10 to 61 s each on 4 vCPUs (Intel Xeon).", "PBEsol+U relaxation (18 atoms, 100 k-points, spin-polarised, 5 steps): 23 s on 16 vCPUs (AMD EPYC).", "PBEsol+U single point with band energies (18 atoms, 192 k-points, bands at 74 k-points, spin-polarised): 17 s on 16 vCPUs (AMD EPYC).", "PBEsol+U single point with band energies (18 atoms, 192 k-points, bands at 10 k-points, spin-polarised): 49 s on 4 vCPUs (Intel Xeon).", "PBEsol+U DFPT Γ-point phonons, permittivity and Born charges with their ground state (18 atoms, 128 k-points, 400-point k-mesh for the field's response in a reduced basis, spin-polarised): 9.3 min on 32 vCPUs (Intel Xeon).", "Together these used 5.5 vCPU-hours."]}}